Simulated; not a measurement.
{"formula": "RbOsBr6", "space_group": "R-3m", "property": "band gap", "method": {"name": "HSE06, without phonons or spin–orbit coupling", "program": "dft", "known_error": "In our one test on a magnet of a 4d or 5d metal HSE06's gap was about 2 eV wider than the measured one, and in 44 magnetic insulators of 3d metals it missed by 0.7 eV on average."}, "notes": ["Whether the gap is direct is judged in the zone of the magnetic cell, which is twice as large as the crystal's primitive cell and folds its bands.", "Spin–orbit coupling, which is left out, may change this gap.", "The remaining notes are on the crystal's structure and ground state.", "The magnetic orders were compared without spin–orbit coupling, which is strong on Os, and can change which is lowest.", "r²SCAN+rVV10 can choose the wrong magnetic order, or give one to a crystal that really has none."], "structure": {"cell": {"a": 9.986, "c": 8.742}, "sites": [["Rb", "3a", 0, 0, 0], ["Os", "3b", 0, 0, 0.5], ["Br", "18h", 0.1162, 0.8838, 0.6632]], "relaxed_in": "r²SCAN+rVV10", "starting_structure": "a calculated one, made by putting other elements into a structure from the Materials Project or the Crystallography Open Database and relaxing it with the learned potential PET-OMat"}, "values": {"band_gap_eV": 1.32, "gap_type": "indirect", "least_direct_gap_eV": 1.42, "band_gap_with_spin_orbit_eV": null}, "ground_state": {"method": "r²SCAN+rVV10", "program": "dft", "energy_above_hull_meV_per_atom": 10, "band_gap_eV": 0.65, "band_gap_with_spin_orbit_eV": 0.59, "magnetic_order": "antiferromagnetic"}, "notes_on_the_results": {"notes": ["HSE06 with spin–orbit coupling isn't set up here for magnets. The change that the coupling makes in r²SCAN+rVV10 would leave a gap of 1.26 eV, but what it does to this partly filled shell there needn't hold in HSE06."]}, "run_times": {"this_property": ["HSE06 single point with band energies (16 atoms, 3×3×3 k-mesh, bands at 3 k-points, spin-polarised): 65 s on 16 vCPUs (Intel Xeon)."]}}